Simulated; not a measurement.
{"formula": "Na4HF3", "space_group": "Pm-3m", "property": "relaxed structure and formation energy", "method": {"name": "r²SCAN", "program": "dft", "known_error": "On oxides and halides in our tests, it missed measured formation enthalpies by 0.07 eV per atom and volumes by 1% on average. Its competing phases and elements may have used any of our builds. Put on one zero, their energies agreed within 0.13 meV per atom in nine of ten, but about one magnetic run in fifty ended in another state."}, "notes": ["A learned potential took the relaxation's first steps, and DFT finished it. No distortion of lower symmetry was looked for, except any that an order of spins or orbitals brings, so the crystal may be unstable against one.", "The hull is built from a list of measured and predicted phases of these elements, in the same method. Most of those were relaxed by a learned potential and then loosely by DFT, which in a few left the potential's cell as it was.", "A label such as Na1 counts that element's sites, in the structure's order.", "The formation energy is relative to bcc Na, H₂ molecules and F₂ molecules.", "Our list of phases has no other structure of this formula, so none was compared.", "The gap in r²SCAN is typically 20 to 30% too narrow, by our tests."], "values": {"formation_energy_eV_per_atom": -2.281, "energy_above_hull_meV_per_atom": 5, "cohesive_energy_eV_per_atom": 3.44, "band_gap_eV": 6.02, "gap_is_direct": false, "least_direct_gap_eV": 6.19, "density_g_per_cm3": 2.51, "volume_Å3_per_atom": 12.41, "magnetic_order": "none", "dimensions_of_bonding": 3, "is_polar": false, "nearest_neighbours_Å": {"Na–F": 2.32, "Na–H": 2.32}, "neighbours": {"Na1": "6 F at 2.32 Å [NaF₆ octahedron]", "Na2": "2 H at 2.32 Å and 4 F at 2.32 Å [NaH₂F₄ octahedron]", "H": "6 Na at 2.32 Å", "F": "6 Na at 2.32 Å"}, "shortest_distances_of_other_pairs_Å": {"Na–Na": 3.27}, "lowest_mixture_of_other_formulas": [{"formula": "NaF", "space_group": "Fm-3m", "share_of_atoms": 0.75, "formation_energy_eV_per_atom": -2.951, "structure_is_from": "the Materials Project"}, {"formula": "NaH", "space_group": "Fm-3m", "share_of_atoms": 0.25, "formation_energy_eV_per_atom": -0.288, "structure_is_from": "the Materials Project"}], "energy_above_that_mixture_meV_per_atom": 5}, "structure": {"cell": {"a": 4.631}, "sites": [["Na", "1a", 0, 0, 0], ["Na", "3c", 0, 0.5, 0.5], ["H", "1b", 0.5, 0.5, 0.5], ["F", "3d", 0.5, 0, 0]], "relaxed_in": "r²SCAN", "before_relaxation": {"source": "a calculated one from the Alexandria database", "space_group": "Pm-3m", "cell": {"a": 4.716}, "sites": [["Na", "1a", 0, 0, 0], ["Na", "3c", 0, 0.5, 0.5], ["H", "1b", 0.5, 0.5, 0.5], ["F", "3d", 0.5, 0, 0]]}}, "notes_on_the_results": {"notes": ["Through its 6 F, Na1 shares edges with 12 Na, and corners with 6 Na (Na–F–Na 180°). Through its 2 H and 4 F, Na2 shares edges with 12 Na, and corners with 6 Na (Na–H/F–Na 180°).", "The relaxed crystal is itself among the listed phases, one from Alexandria.", "No moments survive from a start with parallel spins.", "The band gap is indirect, from M to X. The least direct gap lies at X."]}, "run_times": {"relaxation_and_ground_state": ["The learned potential PET-MAD, first guess at the structure, which DFT may not use (8 atoms): 14 s on 4 vCPUs (AMD EPYC).", "r²SCAN single point, 2 runs (8 atoms): 7 s (5×5×5 k-mesh, spin-polarised) and 8 s (500 k-points) on 4 vCPUs (Intel Xeon).", "r²SCAN relaxation (8 atoms, 5×5×5 k-mesh, 5 steps): 7 s on 4 vCPUs (Intel Xeon).", "r²SCAN single point with band energies, 3 runs (8 atoms, 5×5×5 k-mesh): from 8 s (bands at 36 k-points) to 8 s (bands at 19 k-points) on 4 vCPUs (Intel Xeon), summing to 24 s.", "Together these used 4.0 vCPU-minutes."]}}